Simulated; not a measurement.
{"formula": "YC", "space_group": "C2/m", "property": "Bader charges", "method": {"name": "r²SCAN+rVV10, with Bader's analysis of the density", "program": "our DFT code", "known_error": "In our tests on over 100 crystals, our DFT code's and VASP's mean charges of an element differed by 0.01 e in the median, and by about 0.3 e at most, in perchlorates, where our DFT code's match a calculation with all the electrons."}, "notes": ["Sites are numbered by element in the order of the structure's list, and are given only where an element's atoms differ by 0.05 e or more.", "A Bader charge is not an oxidation state: in a salt it's usually smaller, and in an alloy it also counts how the atoms share the space.", "Our own script averages the atoms' charges, and gives any maximum of the density on a bond between two like atoms of a non-metal or metalloid to those atoms.", "Electrons between the atoms, as in an electride, count as an atom's unless the density has a maximum there."], "caution": "The crystal's structure or ground state is in some doubt; see the notes after the results.", "structure": {"cell": {"a": 12.123, "b": 3.529, "c": 8.871, "beta": 131.07}, "sites": [["Y", "4i", 0.0633, 0, 0.367], ["Y", "4i", 0.2999, 0, 0.8879], ["C", "4i", 0.3798, 0, 0.2062], ["C", "4i", 0.4241, 0, 0.4012]], "relaxed_in": "r²SCAN+rVV10", "starting_structure": "a calculated one from the Open Quantum Materials Database"}, "values": {"mean_charges_e": {"Y": 1.3, "C": -1.25}, "charges_of_unlike_sites_e": {"C1": -1.52, "C2": -0.99}, "mean_basin_volumes_Å3": {"Y": 21.3, "C": 13.9}, "electrons_outside_the_atoms_per_formula_unit": 0.05}, "ground_state": {"method": "r²SCAN+rVV10", "program": "our DFT code", "energy_above_hull_meV_per_atom": 107, "magnetic_order": "ferromagnetic", "kind_of_order_is_decided_in_this_method": false}, "notes_on_the_results": {"notes": ["The density has maxima away from the nuclei, whose 0.05 electrons per formula unit belong to no atom.", "The remaining notes are on the crystal's structure and ground state.", "The magnetic order is undecided, since no order with opposed spins was tried. DFT often gives a metal weak moments that the real one lacks, so this one's may not be real."]}, "run_times": {"this_property": ["Our DFT code, r²SCAN+rVV10 single point with Bader charges (8 atoms, 648 k-points, spin-polarised): 44 s on 16 vCPUs (AMD EPYC)."]}}